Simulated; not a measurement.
{"formula": "AgZnInSe3", "space_group": "Cm", "property": "surface energy and band edges", "of": {"face": "(5 1 -2)", "terminations": ["AgZnInSe2, with Se at 0.15 Å beneath it as cut", "Se, with AgZnInSe2 at 0.15 Å beneath it as cut"]}, "method": {"name": "r²SCAN+rVV10 on a slab", "program": "dft"}, "notes": ["The slab's two sides differ, so its energy and stress are their means, and any pair of numbers is in the order of the terminations.", "The slab is bare and stoichiometric. A learned potential (PET-OMat) chose its cut.", "The remaining notes are on the crystal's structure and ground state.", "r²SCAN+rVV10 puts Cu's and Ag's filled d levels too high, so such a compound's gap is typically 0.6 to 1.1 eV too narrow, and can close."], "caution": "Some of these results are doubtful; see the notes after them.", "structure": {"cell": {"a": 13.861, "b": 4.132, "c": 5.985, "beta": 115.6}, "sites": [["Ag", "2a", 0, 0, 0], ["Zn", "2a", 0.3405, 0, 0.3465], ["In", "2a", 0.6696, 0, 0.6629], ["Se", "2a", 0.1792, 0, 0.9424], ["Se", "2a", 0.496, 0, 0.2661], ["Se", "2a", 0.8344, 0, 0.5642]], "relaxed_in": "r²SCAN+rVV10", "starting_structure": "a calculated one, made by putting other elements into a structure from the Materials Project or the Crystallography Open Database and relaxing it with the learned potential PET-OMat", "slab": {"atoms": 48, "thickness_A": 16.8, "surface_cell": {"a": 7.23, "b": 10.2, "gamma": 90.6}}}, "values": {"mean_surface_energy_J_per_m2": null, "ionisation_energy_eV": null, "electron_affinity_eV": null}, "ground_state": {"method": "r²SCAN+rVV10", "program": "dft", "energy_above_hull_meV_per_atom": 18, "magnetic_order": "none"}, "notes_on_the_results": {"notes": ["As cut, the slab has an electric field inside, from a polar cut or from charge that passes between its sides, and it wasn't relaxed. Another termination of this face needn't have one. Such a field tilts a slab's levels, and makes its energy depend on its thickness. So its figures are unreliable, and none is given as a value.", "The cut breaks 2.7 Ag–Se (2.62 to 2.65 Å), 2.7 In–Se (2.59 to 2.63 Å) and 2.7 Zn–Se (2.40 to 2.46 Å) bonds per nm², for the two new faces together."], "on_the_method": {"known_error": "None applies, since it gives no value."}}, "run_times": {"this_property": ["The learned potential PET-OMat, first guess at the structure, which DFT may not use (6 atoms): 10 s on 4 vCPUs (Intel Xeon).", "The learned potential PET-OMat, screening and relaxations of candidate slabs, 5 runs (at most 128 atoms): from 32 s (1 face) to 3.4 min (15 faces) on 16 vCPUs (AMD EPYC), summing to 6.5 min.", "r²SCAN+rVV10 relaxation in a fixed cell (30 atoms, 8 k-points, cell with vacuum, 6 steps): 5 s on one H100 GPU.", "r²SCAN+rVV10 relaxation in a fixed cell (48 atoms, 8 k-points, cell with vacuum, 6 steps): 88 s on 16 vCPUs (AMD EPYC).", "r²SCAN+rVV10 single point, 5 runs: from 25 s (6 atoms, 204 k-points) to 78 s (30 atoms, 15 k-points, cell with vacuum) on 4 vCPUs, summing to 3.2 min.", "r²SCAN+rVV10 single point, 17 runs: from 16 s (30 atoms, 6 k-points, cell with vacuum) to 5.5 min (48 atoms, 56 k-points, cell with vacuum) on 16 vCPUs (AMD EPYC), summing to 28 min.", "r²SCAN+rVV10 single point with band energies (48 atoms, 15 k-points, bands at 22 k-points, cell with vacuum): 2.4 min on 16 vCPUs (AMD EPYC).", "r²SCAN+rVV10 single point with band energies, 2 runs (6 atoms, 135 k-points, bands at 1 k-point): 11 to 14 s each on 4 vCPUs (AMD EPYC).", "HSE06 single point with band energies (6 atoms, 135 k-points, bands at 1 k-point): 40 s on 16 vCPUs (AMD EPYC).", "HSE06 single point, 2 runs: 59 s (6 atoms, 135 k-points) and 13 min (30 atoms, 6 k-points, cell with vacuum) on 16 vCPUs (AMD EPYC).", "Together these used 14 vCPU-hours and 5 s of an H100.", "These runs were for 6 cuts of its faces together."]}}